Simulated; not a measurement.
{"defect": "P in place of Ge", "passivant": "H", "place": "3.6 Å into the Ge from interface 1, Ge(001) under GeO₂", "stack": "GeO₂ on Ge(001)", "series": ["H beside an impurity on one Ge site of Ge (at Ge74) in a stack of GeO₂ on Ge(001), by the impurity"], "model": "The clean cell has 193 atoms and is 11.4 × 11.4 Å in the plane. It repeats 18 Å of Ge and 11 Å of amorphous GeO₂, with no vacuum. In the plane the Ge has r²SCAN's lattice constant (a = 5.677 Å). The film is one small, fully bonded network of about 3.6 g/cm³, which stands in for the glass. The channel's atoms with one, two and three bonds to O number 4, 4 and 0 at interface 1, and 1, 4 and 3 at interface 2. The cell is one of 48 networks that were annealed by switching bonds under a model of springs, with six H atoms on chosen sorts of site. The learned potential PET-MAD relaxed the lowest, and r²SCAN chose among eight for a low energy, a clean gap, a small field in the channel and a usual density. The cell was aged until 47 anneals and pushes with PET-MAD proposed nothing that r²SCAN put 0.01 eV lower. r²SCAN then relaxed its atoms and its period. A real interface has many local structures, and this is only one.", "method": "Plane-wave PAW DFT in our DFT code, with waves that fade out about a cutoff of 510 eV and end at 561, the one k-point (¼, ¼, ¼) and 0.01 eV of Gaussian smearing. The meta-GGA r²SCAN and the screened hybrid HSE06 each relaxed all the atoms, at a fixed lattice. The learned potential PET-MAD, which knows no charge, relaxed 46 starts of the bare defect and 84 with the passivant, and proposed their forms. Rough neutral single points, and then the relaxed states' orbitals, suggested which charges could be stable with the Fermi level between about -0.3 and 1.1 eV on HSE06's scale below. No charge past ±4 was tried, nor past ±2 in a cell that differs from the clean one only by an O atom or an added H. r²SCAN relaxed the likeliest forms, and any that were built by rule, with the charge +1, 0 or −1 when bare and +2, +1, 0, −1 or −2 with the passivant. In each charge that the bare defect or the passivated one held, it also relaxed any new form among the lowest two that another learned potential found from those forms and 32 or more distortions. For the bare and the passivated defect that search had two rounds, whose starts and forms are counted together, repeats included. The second had more and other distortions, and handed up to twice as many forms to r²SCAN. HSE06 relaxed the lowest of them, and further starts. Each charge's lowest state was then solved again with a free spin and a search for lower electronic states. A charge counts only if it stays at the defect, and its periodic images are removed by this study's own solution of Komsa and Pasquarello's model for layered dielectrics. The single points are only of the charges that HSE06 holds. So small a cell can't show a shallow level. A layer's band edges are calculated apart, in the same functional on a k-mesh, and lined up by the potential at its inner atoms. They are the bulk material's, and lack a thin layer's confinement, though a monolayer's are those of the lone sheet. A crystal's have r²SCAN's shift from spin–orbit coupling, which nothing else has, and a glass's lie in the tails of its bands. No energy has vibrations or temperature.", "known_errors": "Against 10 measured activation energies of H₂'s reaction with dangling bonds and of the H's loss, with zero-point terms, HSE06 was 0.35 eV off on average (16% of their size). That missed our marks, but beat predicting no change between like cases. The others' mean misses were: HISS 0.36 eV (17%), r²SCAN 0.39 eV (18%). At the Si and Ge of a channel, its barriers counted from H₂ in the gas were on average 0.33 eV too low (21%), and its energies to free an H atom 0.48 eV too high (18%). Some of the measured barriers count from H₂ dissolved in the oxide, which could move that first error by 0.1 eV (6%) either way. Those are all in Si, SiGe, SiC or SiO₂, and no other material's, passivant's or step's energy was checked. r²SCAN's anharmonic X–H stretches were on average 2.6% from 12 measured ones, some of them on free surfaces. That failed our check, as it did no better between like cases than predicting no change. Against 10 measured levels of dangling bonds at Si and SiC under SiO₂, HSE06 was 0.58 eV off on average (28% of the gap). That failed our check, as it did no better between like cases than predicting no change. On Si its +1/0 levels were on average 0.31 eV too low (28%), and its 0/−1 levels 0.13 eV too high (12%). On SiC those of a C adatom over a second-layer C, which may not be the measured centre, were 2.01 eV too high (62%). Against 46 measured levels of main-group defects in bulk crystals, placed in the middle of such stacks' channels, HSE06 gave a value for 43, and was 0.13 eV off on average (7% of the gap). That missed our marks, but beat predicting no change between like cases. Against 24 measured levels of transition metals placed likewise, HSE06 was 0.18 eV off on average (13% of the gap). That passed our check. Against 9 measured levels in insulators, which are less surely assigned, HSE06 gave a value for 7, and was 0.54 eV off on average (8% of the insulator's calculated gap), mostly too low. That missed our marks, but beat predicting no change between like cases. Against 36 measured valence offsets at insulators, HSE06 was 0.73 eV off on average (36% of their size), mostly too low. That missed our marks, but beat predicting no change between like cases. HSE06's isotropic hyperfine couplings were a median of 22% from 9 measured ones. That missed our marks, but beat predicting no change between like cases. This stack's HSE06 barrier for holes from Ge into amorphous GeO₂, as a mean over its interfaces, is 0.64 eV (16%) under the median of 3 laboratories' measurements, which span 0.9 eV. A 4×4 k-mesh moved r²SCAN's formation energies of seven defects by up to 0.03 eV (about 1%) in a stack on Si that is 12 Å wide, and a Si vacancy's by 0.18 eV (about 5%) in one of 11 Å. The search for forms had one round unless the method says two, and it can miss a lower one, above all in a glass. After one round, a harder search put some charge over 0.1 eV lower in r²SCAN in 18 of 70 random defects, by 0.55 eV on average (19% of those formation energies) and up to 1.3. After two, a third round did so in 8 of 50 others, by 0.47 eV on average (23% of those formation energies) and up to 1.0. A state with fewer than two unpaired electrons had our DFT code's light search for lower electronic states, and its standard one lowered none of 180 such states. In 139 defects, VASP's r²SCAN levels on the same structures differed by 0.02 eV on average (0.8% of the first layer's HSE06 gap). In 73 cases drawn at random, a wider search from another seed found a passivated form over 0.1 eV lower in r²SCAN for 21, by up to 3.44 eV (74% of its binding energy). In 69 cases, VASP's r²SCAN binding energy on the same structures differed by 0.03 eV on average (0.5%).", "notes": ["In HSE06's charge −1 and −2 the passivant isn't bonded to P194, as it is in the rest. A level between the two sorts moves the passivant, which may have a barrier.", "The lone interstitial: In HSE06's charge +1 it brings the new bonds Ge50–H194 and Ge58–H194. In HSE06's charge −1 it brings the new bond Ge58–H194.", "With the passivant: In charge +2 and −1 the atoms ended in different forms in HSE06 and r²SCAN, so part of their difference is one of structure.", "With the passivant: At a level outside the gap of Ge, one of the two charges would in time give its carrier to those bands. It stays at the defect here, since this thin cell's gap is wider or its own atoms hold it."], "conventions": "Edges, levels and orbitals count from each functional's own valence edge of Ge, where that layer comes nearest to the bare defect, though a lone interstitial inside that layer counts from the edge at its own place. A built-in field makes that edge vary with depth, which moves any energy that changes the charge. A binding energy is what it takes to remove the passivant, and a reaction energy is negative where passivation gives energy off. An energy at an edge or at mid-gap has the Fermi level there in Ge, and each defect in its lowest held charge. Atoms keep their numbers in the clean stack, added ones follow those, and z runs across the layers. Each near atom is at its periodic image nearest the defect, so a bond may cross the cell's edge. An IAO charge is an atom's charge in our DFT code's intrinsic atomic orbitals.", "band_edges_eV": {"HSE06": {"Ge": {"valence": 0.0, "conduction": 0.67}, "amorphous GeO₂": {"valence": -3.54, "conduction": 1.65}}, "HISS": {"Ge": {"valence": 0.0, "conduction": 0.93}, "amorphous GeO₂": {"valence": -4.04, "conduction": 2.24}}, "TASK": {"Ge": {"valence": 0.0}, "amorphous GeO₂": {"valence": -3.12, "conduction": 2.11}}, "r²SCAN": {"Ge": {"valence": 0.0, "conduction": 0.26}, "amorphous GeO₂": {"valence": -2.87, "conduction": 1.07}}, "G₀W₀ from HSE06, in the bulk crystal, on HSE06's scale, with no like correction to the defect's levels": {"known_error": "G₀W₀'s edges aren't shown to be better than the hybrids'.", "Ge": {"valence": -0.51}}}, "binding_energy_eV": {"against a free H atom": {"with both in charge +1": {"HSE06": 1.09, "HISS": 1.07, "r²SCAN": 1.26}, "with both in charge 0": {"HSE06": 1.93, "HISS": 1.97, "r²SCAN": 1.95}, "at the valence edge": {"HSE06": 1.32, "HISS": 1.13, "r²SCAN": 1.6}, "at mid-gap": {"HSE06": 1.66, "HISS": 1.59, "r²SCAN": 1.73}, "at the conduction edge": {"r²SCAN": 1.86}}, "against interstitial H, as found at one place 6.3 Å into the Ge": {"at the valence edge, where HSE06 gives that the charge +1": {"r²SCAN": 0.64}, "at mid-gap, where HSE06 gives that the charge −1": {"HSE06": 0.99, "r²SCAN": 0.91}}}, "reaction_energy_at_mid-gap_eV": {"exchanging atoms with H₂ molecules": {"HISS": 0.67, "r²SCAN": 0.6}}, "effect on the gap of Ge": {"bare, it has a deep level in the gap; with the passivant, it is neutral across the gap": ["HSE06", "HISS", "TASK"], "bare, it has the charge +1 across the gap, as a fixed charge or an ionised donor; with the passivant, it is neutral across the gap": ["r²SCAN"]}, "lowest_held_charges_as_the_Fermi_level_rises_through_that_gap": {"bare": {"HSE06": ["+1", "−1"], "HISS": ["+1", "−1"], "TASK": ["+1", "−1"], "r²SCAN": ["+1"]}, "passivated": {"HSE06": ["0"], "HISS": ["0"], "TASK": ["0"], "r²SCAN": ["0"]}}, "charge_transition_levels_eV": {"bare": {"+1/0, which are never the lowest together in HSE06": {"HISS": 0.85, "TASK": 0.51, "r²SCAN": 0.35}}, "passivated": {"+2/+1": {"HSE06": -0.38, "TASK": -0.6, "r²SCAN": -0.59}, "+1/0": {"HSE06": -0.24, "HISS": -0.05, "TASK": -0.29, "r²SCAN": -0.34}, "0/−1, which are never the lowest together in HSE06": {"HSE06": 1.06, "HISS": 1.3, "TASK": 0.86, "r²SCAN": 0.93}}}, "agreement_of_the_functionals": {"spread_of_the_binding_energy_at_mid-gap": "0.14 eV, or 8% of HSE06's binding energy", "all_give_the_reaction_with_the_elements_one_sign": true}, "bare_at_mid-gap_in_HSE06": [{"charge": "+1", "net_spin_moment_mu_B": 0, "atoms": [{"atom": "P194", "bonds_angstrom": {"Ge82": 2.423, "Ge68": 2.445, "Ge65": 2.449, "Ge83": 2.477}, "bond_angles_degrees": [105.0, 107.5, 110.3, 110.4, 111.4, 112.0], "iao_charge": 0.01}], "new_bonds_angstrom": {"Ge65–P194": 2.45, "Ge68–P194": 2.44, "Ge82–P194": 2.42, "Ge83–P194": 2.48}, "largest_move_of_a_host_atom_angstrom": {"within 5 Å": 0.08, "beyond": 0.2}, "included_correction_for_periodic_images_eV": 0.04}], "passivated_in_HSE06": [{"charge": "+2", "net_spin_moment_mu_B": 0, "atoms": [{"atom": "P194", "bonds_angstrom": {"H195": 1.426, "Ge82": 2.415, "Ge83": 2.451, "Ge68": 2.457}, "bond_angles_degrees": [97.9, 102.4, 104.2, 112.7, 116.4, 119.5], "iao_charge": 0.12}, {"atom": "H195", "bonds_angstrom": {"P194": 1.426}, "iao_charge": -0.01}], "new_bonds_angstrom": {"Ge68–P194": 2.46, "Ge82–P194": 2.42, "Ge83–P194": 2.45, "P194–H195": 1.43}, "largest_move_of_a_host_atom_angstrom": {"beyond": 0.12}, "localised_orbitals": [{"eV": -0.18, "spin": "both", "filling": 0.0, "largest_shares": {"Ge65": 0.28, "H195": 0.1, "P194": 0.07}}], "included_correction_for_periodic_images_eV": 0.15}, {"charge": "+1", "net_spin_moment_mu_B": 1, "atoms": [{"atom": "P194", "bonds_angstrom": {"H195": 1.502, "Ge82": 2.405, "Ge68": 2.423, "Ge83": 2.431}, "bond_angles_degrees": [98.4, 100.5, 102.1, 113.3, 117.1, 120.1], "iao_charge": 0.06}, {"atom": "H195", "bonds_angstrom": {"P194": 1.502, "Ge65": 1.93}, "bond_angles_degrees": [170.6], "iao_charge": -0.01}, {"atom": "Ge65", "bonds_angstrom": {"H195": 1.93, "Ge73": 2.392, "Ge57": 2.416, "Ge58": 2.417}, "bond_angles_degrees": [94.5, 105.7, 109.0, 113.3, 114.0, 117.4], "iao_charge": -0.01, "iao_charge_in_the_clean_stack": 0.0}], "new_bonds_angstrom": {"Ge65–H195": 1.93, "Ge68–P194": 2.42, "Ge82–P194": 2.41, "Ge83–P194": 2.43, "P194–H195": 1.5}, "largest_move_of_a_host_atom_angstrom": {"within 5 Å": 0.39, "beyond": 0.17}, "hirshfeld_spins": {"Ge65": 0.35, "P194": 0.18}, "hyperfine_couplings_MHz": [{"atom": "P194", "isotope": "P-31", "isotropic": 408.7, "principal_values": [331.4, 333.4, 561.2]}, {"atom": "Ge65", "isotope": "Ge-73", "isotropic": -63.9, "principal_values": [-108.8, -41.5, -41.5]}, {"atom": "H195", "isotope": "H-1", "isotropic": -55.2, "principal_values": [-75.1, -74.8, -15.7]}, {"atom": "Ge57", "isotope": "Ge-73", "isotropic": 2.2, "principal_values": [-0.2, 3.0, 3.7]}], "localised_orbitals": [{"spin": "down", "filling": 0.0, "share_on_the_near_atoms": 0.66, "largest_shares": {"Ge65": 0.21, "P194": 0.12, "H195": 0.12, "Ge57": 0.03}}], "included_correction_for_periodic_images_eV": 0.04}, {"charge": "0", "net_spin_moment_mu_B": 0, "atoms": [{"atom": "P194", "bonds_angstrom": {"H195": 1.437, "Ge82": 2.393, "Ge68": 2.405, "Ge65": 2.407}, "bond_angles_degrees": [84.0, 84.7, 89.1, 116.8, 117.8, 124.0], "iao_charge": 0.13}, {"atom": "H195", "bonds_angstrom": {"P194": 1.437}, "iao_charge": -0.05}], "new_bonds_angstrom": {"Ge65–P194": 2.41, "Ge68–P194": 2.41, "Ge82–P194": 2.39, "P194–H195": 1.44}, "largest_move_of_a_host_atom_angstrom": {"within 5 Å": 0.24, "beyond": 0.16}, "included_correction_for_periodic_images_eV": -0.01, "near_atoms_angstrom": {"H195": [0.4, 0.4, -0.44], "P194": [-0.4, -0.4, 0.44], "Ge65": [-2.24, 0.64], "Ge68": [0.65, -2.27, -0.65], "Ge82": [2.3], "Ge61": [2.02, -0.82, -2.1], "Ge58": [-0.8, 2.08, -2.08], "Ge77": [2.09, 2.06, 0.83], "Ge69": [3.4, 0.69], "Ge66": [3.46, -0.59], "Ge50": [0.6, -3.49], "Ge83": [-2.1, -2.11, 2.37], "Ge73": [-3.63, 1.95, 0.79], "Ge93": [2.13, -1.01, 3.56], "Ge60": [-0.83, -3.63, -2.08], "Ge57": [-3.64, -0.87, -2.06], "Ge90": [2.32, 3.55], "Ge79": [1.94, -3.71, 0.87], "Ge75": [-3.51, -3.61, 0.88]}}, {"charge": "−1", "net_spin_moment_mu_B": 1, "atoms": [{"atom": "P194", "bonds_angstrom": {"Ge82": 2.342, "Ge65": 2.355, "Ge83": 2.417}, "bond_angles_degrees": [113.4, 117.2, 120.9], "iao_charge": -0.2}, {"atom": "H195", "bonds_angstrom": {"Ge68": 1.541}, "iao_charge": -0.05}], "new_bonds_angstrom": {"Ge65–P194": 2.35, "Ge68–H195": 1.54, "Ge82–P194": 2.34, "Ge83–P194": 2.42}, "largest_move_of_a_host_atom_angstrom": {"within 5 Å": 0.26, "beyond": 0.36}, "hirshfeld_spins": {"Ge92": 0.2, "Ge83": 0.12, "P194": 0.1, "O145": 0.08}, "hyperfine_couplings_MHz": [{"atom": "Ge92", "isotope": "Ge-73", "isotropic": -316.8, "principal_values": [-328.5, -311.8, -310.0]}, {"atom": "P194", "isotope": "P-31", "isotropic": 186.4, "principal_values": [144.5, 152.1, 262.6]}, {"atom": "Ge83", "isotope": "Ge-73", "isotropic": -143.3, "principal_values": [-150.2, -142.6, -137.0]}, {"atom": "O145", "isotope": "O-17", "isotropic": -89.6, "principal_values": [-116.8, -76.2, -75.9]}], "localised_orbitals": [{"eV": -0.51, "spin": "up", "filling": 1.0, "share_on_the_near_atoms": 0.53, "largest_shares": {"P194": 0.23, "Ge89": 0.04, "Ge83": 0.04}}, {"spin": "down", "filling": 1.0, "share_on_the_near_atoms": 0.55, "largest_shares": {"P194": 0.25}}, {"eV": 0.52, "spin": "up", "filling": 1.0, "share_on_the_near_atoms": 0.38, "largest_shares": {"Ge92": 0.17, "Ge83": 0.11, "P194": 0.1, "Ge84": 0.08}}], "included_correction_for_periodic_images_eV": 0.04}, {"charge": "−2", "net_spin_moment_mu_B": 0, "atoms": [{"atom": "P194", "bonds_angstrom": {"Ge65": 2.331, "Ge82": 2.341, "Ge83": 2.424}, "bond_angles_degrees": [108.7, 118.1, 123.6], "iao_charge": -0.21}, {"atom": "H195", "bonds_angstrom": {"Ge68": 1.544}, "iao_charge": -0.04}], "new_bonds_angstrom": {"Ge65–P194": 2.33, "Ge68–H195": 1.54, "Ge82–P194": 2.34, "Ge83–P194": 2.42}, "largest_move_of_a_host_atom_angstrom": {"within 5 Å": 0.65}, "included_correction_for_periodic_images_eV": 0.15}], "hydrogen's_vibrations_in_r²SCAN": {"charge": "0", "stretches_with_only_that_bond's_atoms_moving_per_cm": [{"bond": "P194–H195", "length_angstrom": 1.436, "with_H": {"harmonic": 2173, "anharmonic_fundamental": 2052}, "with_D": {"harmonic": 1561, "anharmonic_fundamental": 1499}}], "harmonic_modes_of_its_H_with_all_other_atoms_held_per_cm": [852, 870, 2142], "their_zero_point_energy_eV": {"H": 0.24, "D": 0.169}}, "higher_forms_with_the_passivant": {"charge +2": {"r²SCAN": [{"eV_higher": 0.04, "net_spin_moment_mu_B": 0, "new_bonds_angstrom": {"Ge58–H195": 1.71, "Ge65–P194": 2.41, "Ge65–H195": 1.65, "Ge68–P194": 2.47, "Ge82–P194": 2.44, "Ge83–P194": 2.46}, "broken_bonds_angstrom": {"Ge58–Ge65": 3.3}}, {"eV_higher": 0.2, "net_spin_moment_mu_B": 0, "new_bonds_angstrom": {"Ge65–P194": 2.44, "Ge68–P194": 2.44, "Ge83–P194": 2.45, "P194–H195": 1.49}}]}, "charge +1": {"r²SCAN": [{"eV_higher": 0.2, "net_spin_moment_mu_B": 1, "new_bonds_angstrom": {"Ge65–P194": 2.41, "Ge68–P194": 2.41, "Ge82–H195": 1.87, "Ge83–P194": 2.43, "P194–H195": 1.57}}]}, "charge 0": {"HSE06": [{"eV_higher": 0.07, "net_spin_moment_mu_B": 0, "new_bonds_angstrom": {"Ge65–H195": 1.54, "Ge68–P194": 2.38, "Ge82–P194": 2.38, "Ge83–P194": 2.35}}], "r²SCAN": [{"eV_higher": 0.08, "net_spin_moment_mu_B": 0, "new_bonds_angstrom": {"Ge65–H195": 1.54, "Ge68–P194": 2.38, "Ge82–P194": 2.38, "Ge83–P194": 2.35}}, {"eV_higher": 0.15, "net_spin_moment_mu_B": 0, "new_bonds_angstrom": {"Ge65–P194": 2.35, "Ge68–P194": 2.35, "Ge82–H195": 1.53, "Ge83–P194": 2.43}}, {"eV_higher": 0.29, "net_spin_moment_mu_B": 0, "new_bonds_angstrom": {"Ge65–P194": 2.35, "Ge68–P194": 2.35, "Ge82–H195": 1.54, "Ge83–P194": 2.4}}, {"net_spin_moment_mu_B": 0, "new_bonds_angstrom": {"Ge65–P194": 2.61, "Ge65–H195": 1.64, "Ge68–P194": 2.46, "Ge82–P194": 2.4, "Ge83–P194": 2.42}}, {"eV_higher": 0.5, "net_spin_moment_mu_B": 0, "new_bonds_angstrom": {"Ge65–P194": 2.43, "Ge68–P194": 2.49, "Ge68–H195": 1.62, "Ge82–P194": 2.43, "Ge83–P194": 2.44}}, {"eV_higher": 0.68, "net_spin_moment_mu_B": 2, "new_bonds_angstrom": {"Ge65–P194": 2.44, "Ge68–H195": 1.92, "Ge82–P194": 2.4, "Ge83–P194": 2.47, "P194–H195": 1.5}}]}, "charge −1": {"HSE06": [{"eV_higher": 0.24, "net_spin_moment_mu_B": 1, "new_bonds_angstrom": {"Ge65–P194": 2.36, "Ge68–H195": 1.93, "Ge82–P194": 2.39, "Ge83–P194": 2.51, "P194–H195": 1.49}}], "r²SCAN": [{"net_spin_moment_mu_B": 1, "new_bonds_angstrom": {"Ge82–P194": 2.35, "Ge83–P194": 2.35, "P194–H195": 1.45}}]}, "charge −2": {"r²SCAN": [{"eV_higher": 0.07, "net_spin_moment_mu_B": 0, "new_bonds_angstrom": {"Ge65–P194": 2.37, "Ge68–P194": 2.39, "Ge83–P194": 2.54, "P194–H195": 1.45}}, {"eV_higher": 0.19, "net_spin_moment_mu_B": 0, "new_bonds_angstrom": {"Ge65–P194": 2.31, "Ge68–P194": 2.33, "Ge82–H195": 1.54, "Ge83–P194": 2.48}}, {"eV_higher": 0.49, "net_spin_moment_mu_B": 0, "new_bonds_angstrom": {"Ge82–P194": 2.34, "Ge83–P194": 2.33, "P194–H195": 1.48}}]}}, "run_times": ["r²SCAN relaxation in our DFT code, 30 runs (193 to 194 atoms): 119 to 2,552 s each on 16 vCPUs (AMD EPYC, AMD EPYC 9755, Intel Xeon).", "search of the defect's forms with the learned potential PET-MAD, 6 runs (193 to 194 atoms): 101 to 321 s each on 16 vCPUs (AMD EPYC, Intel Xeon).", "r²SCAN single point with a search for lower states in our DFT code, 6 runs (193 to 194 atoms): 159 to 633 s each on 16 vCPUs (AMD EPYC, Intel Xeon, Intel Xeon Platinum 8488C).", "r²SCAN rough single points on the proposed forms in our DFT code, 12 runs (193 to 194 atoms): 43 to 227 s each on 16 vCPUs (AMD EPYC, AMD EPYC 9755, Intel Xeon, Intel Xeon 6975P-C).", "r²SCAN relaxation in our DFT code, 60 runs (193 to 194 atoms): 12 to 36 s each on one H100.", "relaxations with a learned potential, and not DFT, 22 runs (193 to 194 atoms): 4 to 13 s each on one shared H100.", "r²SCAN single point with a search for lower states in our DFT code, 11 runs (193 to 194 atoms): 15 to 28 s each on one H100.", "HSE06 relaxation in our DFT code, 5 runs (193 to 194 atoms): 317 to 1,253 s each on 32 vCPUs (AMD EPYC, AMD EPYC 9755, Intel Xeon).", "HSE06 single point with a search for lower states in our DFT code (193 atoms): 48 s on one H200.", "HSE06 relaxation in our DFT code, 14 runs (193 to 194 atoms): 18 to 55 s each on one H100.", "HSE06 single point with a search for lower states in our DFT code, 11 runs (193 to 194 atoms): 42 to 57 s each on one H100.", "HISS single point with a search for lower states in our DFT code, 8 runs (193 to 194 atoms): 57 to 84 s each on one H100.", "HISS single point with a search for lower states in our DFT code (193 atoms): 60 s on one H200.", "TASK single point with a search for lower states in our DFT code, 8 runs (193 to 194 atoms): 14 to 31 s each on one H100.", "TASK single point with a search for lower states in our DFT code (193 atoms): 150 s on 16 vCPUs (AMD EPYC).", "r²SCAN displacements of hydrogen in our DFT code (194 atoms): 1,018 s on 16 vCPUs (AMD EPYC 9755)."]}